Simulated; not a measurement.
{"formula": "MoSe2", "space_group": "P-6m2", "property": "effective masses", "method": {"name": "r²SCAN+rVV10 without spin–orbit coupling or phonons, as the bare bands' conductivity masses, averaged over each edge's carriers at 300 K", "program": "The DFT code and BoltzTraP2 26.3.1", "known_error": "In our tests against HSE06 with spin–orbit coupling, r²SCAN's mean masses were 8% off for the electrons of 12 semiconductors and 13% off for the holes of nine, which were mostly too light."}, "notes": ["A carrier's mass is the harmonic mean over directions.", "The distance to the next band is the least at one k-point, among the states within 0.1 eV of the edge.", "Coordinates of k are in the reciprocal axes of the conventional cell."], "caution": "The crystal's structure or ground state is in some doubt; see the notes after the results.", "values": {"electron_mass_mₑ": 0.68, "electron_masses_by_direction_mₑ": {"in the ab plane": 0.68, "along c": 0.69}, "electron_density_of_states_mass_mₑ": 2.2, "effective_density_of_conduction_states_at_300_K_per_cm3": 8e+19, "conduction_bottom_at": "near k = (0.18, 0.18, 0)", "distance_to_the_next_conduction_band_eV": 0.1, "hole_mass_mₑ": 1.2, "hole_masses_by_direction_mₑ": {"in the ab plane": 0.94, "along c": 2.9}, "hole_density_of_states_mass_mₑ": 1.1, "effective_density_of_valence_states_at_300_K_per_cm3": 2.9e+19, "valence_top_at": "A", "distance_to_the_next_valence_band_eV": 0.11}, "measured": ["Measured on MoSe2 (P63/mmc): electron mass 0.8 m_e (monolayer).", "Measured on MoSe2 (1H monolayer, P63/mmc): electron mass 0.8 m_e (monolayer, temperature dependence of Shubnikov-de Haas oscillation amplitude).", "Measured on MoSe2 (phase not stated): hole mass 0.67 m_e (monolayer, spin-resolved, lighter of two spin-split valence bands).", "Measured on MoSe2 (P63/mmc): hole mass 0.6 m_e (monolayer, 80 K, micro-ARPES).", "Measured on MoSe2 (phase not stated): hole mass 0.75 m_e (monolayer, spin-resolved, heavier of two spin-split valence bands)."], "structure": {"cell": {"a": 3.304, "c": 20.25}, "sites": [["Mo", "1a", 0, 0, 0], ["Mo", "2h", "1/3", "2/3", 0.3233], ["Se", "2g", 0, 0, 0.2414], ["Se", "2g", 0, 0, 0.4051], ["Se", "2h", "1/3", "2/3", 0.0819]], "relaxed_in": "r²SCAN+rVV10", "starting_structure": "a calculated one from the Alexandria database"}, "ground_state": {"method": "r²SCAN+rVV10", "program": "dft", "energy_above_hull_meV_per_atom": 8, "magnetic_order": "none"}, "notes_on_the_results": {"notes": ["The remaining notes are on the crystal's structure and ground state.", "The crystal lies 8 meV per atom above another structure of this formula, one from the Materials Project in space group R3m.", "At its size, the gap in r²SCAN+rVV10 is typically 20 to 40% too narrow, by our tests, and can be under half the real one."]}, "run_times": {"this_property": ["r²SCAN+rVV10 single point with band energies, 2 runs (9 atoms, 98 k-points): 10 s (bands at 40 k-points) and 16 s (bands at 57 k-points) on 4 vCPUs (AMD EPYC).", "r²SCAN+rVV10 single point with band energies, 4 runs (9 atoms, 98 k-points): from 10 s (bands at 148 k-points) to 25 s (bands at 320 k-points) on 16 vCPUs (AMD EPYC), summing to 59 s.", "BoltzTraP2, band interpolation and Boltzmann transport (9 atoms, 6 bands, 443 irreducible k-points): 23 s on 4 vCPUs (AMD EPYC).", "Together these used 19 vCPU-minutes."]}}